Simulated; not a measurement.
{"formula": "ZrCoGe", "space_group": "Pnma", "property": "altermagnetism and spin splitting", "method": {"name": "r²SCAN", "program": "The DFT code and BoltzTraP2 26.3.1", "known_error": "Its classing of a given order agreed with a second analysis for all 137 antiferromagnets in our tests, and r²SCAN overstated the largest splitting by 40% in the one metal that we set against photoemission (Yang et al., arXiv:2405.12575)."}, "notes": ["A mean splitting is over a k-mesh with points where symmetry allows no splitting, which in our tests made it typically 5% too low, and can hide most of a small one.", "The remaining notes are on the crystal's structure and ground state.", "r²SCAN can give a metal moments that are too large, or that the real one lacks, and can choose the wrong order."], "caution": "The crystal's structure or ground state is in some doubt; see the notes after the results.", "structure": {"cell": {"a": 6.542, "b": 4.03, "c": 7.104}, "sites": [["Zr", "4c", 0.0017, 0.25, 0.2061], ["Co", "4c", 0.3511, 0.25, 0.9308], ["Ge", "4c", 0.2229, 0.25, 0.6004]], "relaxed_in": "r²SCAN", "starting_structure": "a calculated one from the Materials Project"}, "values": {"is_altermagnet": true, "largest_spin_moment_within_a_sphere_μB": 1.18, "wave_type": "d", "mean_splitting_in_the_top_1_eV_of_filled_states_eV": 0.042, "mean_splitting_in_the_bottom_1_eV_of_empty_states_eV": 0.075, "largest_splitting_in_those_filled_states_eV": 0.382, "largest_spin_polarisation_of_a_current_percent": 16, "is_clearly_below_other_sorts_of_order": null, "best_other_order_less_best_altermagnet_meV_per_magnetic_atom": 6.4}, "ground_state": {"method": "r²SCAN", "program": "dft", "energy_above_hull_meV_per_atom": 0, "magnetic_order": "antiferromagnetic"}, "notes_on_the_results": {"notes": ["In the calculated order, spins are parallel out to 4.03 Å, and opposed in all of the Co–Co pairs at 4.16 Å and in all at 4.29 Å. The real crystal's pattern can be another.", "It is an altermagnet, of d-wave type. No translation or inversion takes one spin's atoms to the other's, but a twofold screw rotation does. So the two spins' bands are split, with a sign that changes across two surfaces through Γ. Of the orders that were searched, the best that isn't an altermagnet lies 10 meV per Co higher. An order that alternates from cell to cell is no altermagnet. For each of the 7 distinct ways to double the cell, the one that is most like this order was also run, with no atom moved from this order's own relaxed structure. The lowest of those, which alternates across the (001) planes, lies 6.4 meV per Co higher. The energy that is given for the best other order counts the lowest of the doubled cells too.", "The splittings leave out spin–orbit coupling, and are between each band and the same band of the other spin at its k-point. The largest splitting found in the top 1 eV of the filled states is 0.38 eV, between −0.29 and +0.09 eV from the Fermi level, at a point near k = (0.25, 0.2, 0.29). Bands are paired in order of energy, which understates a splitting where they cross. By BoltzTraP2, at 300 K and with one relaxation time for both spins, a current is polarised by up to 16%, one way along [1 0 1] and the other way along [1 0 −1]. Here k is in the reciprocal axes of the conventional cell.", "The remaining notes are on the crystal's structure and ground state.", "Learned potentials relaxed some other structures of this formula and put them higher, and DFT didn't calculate them, so one may still be lower."]}, "run_times": {"this_property": ["BoltzTraP2, band interpolation and Boltzmann transport for one spin (12 atoms, 8 bands, 314 irreducible k-points): 2 s on 16 vCPUs (AMD EPYC).", "r²SCAN single point, 8 runs (spin-polarised): from 94 s (12 atoms, 256 k-points) to 7.9 min (24 atoms, 128 k-points) on 4 vCPUs (Intel Xeon), summing to 38 min.", "Together these used 2.5 vCPU-hours."]}}